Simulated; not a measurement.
{"formula": "BiTaO4", "space_group": "P-1", "property": "Seebeck coefficient against doping and temperature", "of": {"carriers": "holes"}, "method": {"name": "Boltzmann equation at a constant relaxation time, on r²SCAN's bands with spin–orbit coupling", "program": "The DFT code and BoltzTraP2 26.3.1"}, "notes": ["BoltzTraP2 interpolated the bands from 293 k-points that symmetry leaves distinct, and misses further points near the edges by about 2 meV.", "Each mass is that of one parabolic band with as many holes and the same conductivity or Seebeck coefficient.", "The values without an axis are for grains of all orientations side by side. In so low a symmetry the axes are the conductivity's principal ones, which are found anew at each doping and temperature.", "While one sign of carrier conducts, the coefficient depends on how the relaxation time changes with energy, and not on its length. The second set of values has scattering in proportion to the density of states, which in doped crystals missed measurements by more, nearly always falling short, and sometimes had the wrong sign.", "The highest power factor is sought among the dopings of 10¹⁷ to 10²¹ per cm³ that give the coefficient the carriers' own sign, and leave the Fermi level within 0.5 eV of the gap.", "Doping only moves the Fermi level in the static crystal's bands, which is crude at 10²¹ per cm³. Phonon drag and polarons are left out, and whether the crystal can be so doped or so heated isn't calculated.", "The remaining notes are on the crystal's structure and ground state.", "A real form can lie above another if it is made at high pressure or temperature. DFT can also misrank two forms, as r²SCAN puts rutile above anatase, and hcp Co above bcc.", "With spin–orbit coupling a gap in r²SCAN is usually too narrow, so it needn't be nearer the real one than the gap without."], "caution": "Some of these results are doubtful; see the notes after them.", "structure": {"cell": {"a": 5.59, "b": 7.694, "c": 7.805, "alpha": 102.68, "beta": 90.16, "gamma": 93.5}, "sites": [["Bi", "2i", 0.2136, 0.1664, 0.384], ["Bi", "2i", 0.2678, 0.1187, 0.8789], ["Ta", "2i", 0.2585, 0.675, 0.3097], ["Ta", "2i", 0.2752, 0.6568, 0.8083], ["O", "2i", 0.0449, 0.8479, 0.8551], ["O", "2i", 0.0629, 0.8928, 0.3271], ["O", "2i", 0.0575, 0.4556, 0.781], ["O", "2i", 0.2075, 0.6705, 0.5493], ["O", "2i", 0.3408, 0.6838, 0.0531], ["O", "2i", 0.4253, 0.4522, 0.2705], ["O", "2i", 0.4559, 0.1662, 0.6359], ["O", "2i", 0.4893, 0.1058, 0.1783]], "relaxed_in": "r²SCAN", "starting_structure": "a calculated one from the Materials Project"}, "values": {"net_doping_per_cm3": [1e+18, 1e+19, 1e+20, 1e+21], "seebeck_coefficient_microvolt_per_K": {"300 K": [588, 390, 198, 48], "600 K": [666, 468, 272, 96], "900 K": [717, 519, 322, 137]}, "seebeck_coefficient_with_scattering_by_density_of_states_microvolt_per_K": {"300 K": [543, 346, 159, 5], "600 K": [620, 422, 226, 39], "900 K": [666, 467, 270, 77]}, "seebeck_coefficient_by_axis_microvolt_per_K": {"best conducting": {"300 K": [589, 391, 199, 47], "600 K": [665, 467, 271, 90], "900 K": [712, 514, 316, 128]}, "second": {"300 K": [586, 388, 196, 39], "600 K": [660, 462, 265, 87], "900 K": [712, 514, 317, 135]}, "third": {"300 K": [591, 393, 198, 121], "600 K": [723, 526, 334, 186], "900 K": [794, 596, 400, 214]}}, "conductivity_over_relaxation_time_1e18_per_ohm_m_s": {"300 K": [0.019, 0.18, 1.8, 12], "600 K": [0.014, 0.14, 1.3, 9.7], "900 K": [0.01, 0.1, 0.98, 7.6]}, "conductivity_over_relaxation_time_by_axis_1e18_per_ohm_m_s": {"best conducting": {"300 K": [0.037, 0.37, 3.5, 25], "600 K": [0.028, 0.28, 2.7, 19], "900 K": [0.02, 0.2, 1.9, 15]}, "second": {"300 K": [0.017, 0.17, 1.6, 10], "600 K": [0.012, 0.12, 1.2, 7.9], "900 K": [0.0085, 0.084, 0.82, 6.1]}, "third": {"300 K": [0.0021, 0.021, 0.2, 1.6], "600 K": [0.0019, 0.019, 0.19, 1.9], "900 K": [0.0019, 0.019, 0.19, 1.9]}}, "fermi_level_below_the_valence_band_top_eV": {"300 K": [-0.12, -0.06, 0.01, 0.14], "600 K": [-0.29, -0.17, -0.05, 0.11], "900 K": [-0.5, -0.32, -0.13, 0.07]}, "conductivity_mass_in_electron_masses": {"300 K": [1.5, 1.5, 1.6, 2.3], "600 K": [2.0, 2.0, 2.1, 2.9], "900 K": [2.8, 2.8, 2.9, 3.7]}, "seebeck_mass_in_electron_masses": {"300 K": [2.1, 2.1, 2.0, 1.6], "600 K": [1.9, 1.9, 1.9, 1.7], "900 K": [1.9, 1.9, 1.9, 1.8]}, "highest_power_factor_over_relaxation_time_1e10_W_per_m_K2_s": {"300 K": 7.2, "600 K": 12, "900 K": 16}, "doping_at_that_power_factor_per_cm3": {"300 K": 2e+20, "600 K": 3e+20, "900 K": 5e+20}, "seebeck_coefficient_at_that_power_factor_microvolt_per_K": {"300 K": 165, "600 K": 178, "900 K": 183}, "gap_of_these_bands_eV": 3.04}, "ground_state": {"method": "r²SCAN", "program": "dft", "energy_above_hull_meV_per_atom": 9, "magnetic_order": "none"}, "notes_on_the_results": {"notes": ["The bands have a gap of 3.04 eV, against a gap of 3.39 eV without spin–orbit coupling.", "Within 0.3 eV of their top, the valence bands have maxima at the zone-boundary point k = (0, 0.5, 0) (one valley) and at a point near k = (−0.33, 0.04, 0.1) (2 valleys, 0.29 eV lower). Here k is in the reciprocal axes of the conventional cell. Valleys with a barrier of under 15 meV between them count as one.", "The remaining notes are on the crystal's structure and ground state.", "The crystal lies 9 meV per atom above another structure of this formula, a measured one (COD 1532721) in space group Pnna.", "Without spin–orbit coupling, a wide gap in r²SCAN of an oxide of Bi is typically within about 10% of the measured edge of absorption."], "on_the_method": {"known_error": "In our only tests with gaps over 1 eV in r²SCAN, on three oxides and TiCoSb, whose gaps reach 2.2 eV, it fell short of all 14 measured coefficients, typically by a third."}}, "run_times": {"this_property": ["r²SCAN+SOC single point with band energies, 4 runs (24 atoms, 36 k-points): from 29 s (bands at 20 k-points) to 82 s (bands at 121 k-points) on 16 vCPUs (AMD EPYC), summing to 3.9 min.", "BoltzTraP2, band interpolation and Boltzmann transport (24 atoms, 15 bands, 293 irreducible k-points): 6 s on 4 vCPUs (Intel Xeon).", "BoltzTraP2, band interpolation and search for valleys (24 atoms, 15 bands, 293 irreducible k-points): 3 s on 4 vCPUs (Intel Xeon).", "Together these used 64 vCPU-minutes."]}}